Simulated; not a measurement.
{"formula": "LiCaGaF6", "space_group": "P-31c", "property": "quasiparticle band gap", "method": {"name": "G₀W₀ from r²SCAN, without phonons or spin–orbit coupling, but for the values that name the coupling", "program": "dft", "known_error": "In our tests on 11 crystals to which it gave over 7 eV, G₀W₀ from r²SCAN missed the measured band gap by 0.45 eV on average and by up to 0.9, and was too wide in all five oxides and too narrow in three of four fluorides."}, "notes": ["For the gap with spin–orbit coupling, each band edge is moved as the coupling moves it in r²SCAN.", "Excitons absorb light below this gap: in our calculations on halides by 0.1 eV in a network with a narrow gap, as in PbI₂, and by 0.5 to 2.3 eV where the gap is wide or the complexes are separate, as in NaCl, LiF and Cs₂TiBr₆.", "The DFT code gives the quasiparticle levels, and our own scripts extrapolate them in plane waves and k-points and interpolate them onto a denser mesh of k-points.", "Coordinates of k are in the reciprocal axes of the conventional cell."], "structure": {"cell": {"a": 5.065, "c": 9.771}, "sites": [["Li", "2c", "1/3", "2/3", 0.25], ["Ca", "2b", 0, 0, 0], ["Ga", "2d", "2/3", "1/3", 0.25], ["F", "12i", 0.017, 0.3665, 0.6407]], "relaxed_in": "r²SCAN", "starting_structure": "a calculated one from the Materials Project"}, "values": {"band_gap_eV": 11.76, "gap_type": "indirect, but nearly direct", "valence_top_at": "near k = (0.25, 0.17, 0.07)", "conduction_bottom_at": "Γ", "least_direct_gap_eV": 11.84, "least_direct_gap_at": "Γ", "numerical_error_eV": 0.14, "quasiparticle_weight_at_valence_top": 0.81, "quasiparticle_weight_at_conduction_bottom": 0.89, "gap_between_the_same_states_in_r²SCAN_eV": 7.68, "gap_between_the_same_states_with_bare_exchange_eV": 19.6, "band_gap_with_spin_orbit_eV": 11.76, "least_direct_gap_with_spin_orbit_eV": 11.83}, "ground_state": {"method": "r²SCAN", "program": "dft", "energy_above_hull_meV_per_atom": 0, "band_gap_eV": 7.68, "magnetic_order": "none"}, "notes_on_the_results": {"notes": ["On 32 k-points, with the screening and the empty bands cut off at 100 eV, G₀W₀'s gap is an unconverged 11.15 eV. Extrapolating the mesh, from 12 and 32 points, changes that by −0.01 eV. Extrapolating the basis, by runs with harder PAW files and cutoffs of up to 260 eV on a coarser mesh, and by a remainder that is fitted to higher cutoffs in small cells, changes it by +0.62 eV. An edge lies between the mesh's points, where the correction is interpolated. The numerical error is about ±0.14 eV, mostly from the basis.", "Leaving out phonons usually makes so wide a gap wider than the real one, but G₀W₀ itself can fall short here, and the two errors then partly cancel: against measured gaps with the phonons' narrowing removed, G₀W₀ from r²SCAN was 0.3 eV too narrow in MgO and 0.9 in LiF.", "Spin–orbit coupling changes r²SCAN's gap by under 0.02 eV."]}, "run_times": {"this_property": ["G₀W₀@r²SCAN quasiparticle energies with their ground state, 4 runs (18 atoms): from 15 s (4 k-points, 561 bands, 100 eV screening cutoff) to 63 s (4 k-points, 1,121 bands, 165 eV screening cutoff) on 4 vCPUs (Intel Xeon), summing to 2.4 min.", "G₀W₀@r²SCAN quasiparticle energies with their ground state, 2 runs (18 atoms): 17 s (32 k-points, 561 bands, 100 eV screening cutoff) and 28 s (4 k-points, 2,143 bands, 260 eV screening cutoff) on 16 vCPUs (AMD EPYC).", "r²SCAN single point with band energies, 2 runs (18 atoms, 48 k-points): 10 s (bands at 2 k-points) and 11 s (bands at 4 k-points) on 4 vCPUs (Intel Xeon).", "r²SCAN+SOC single point with band energies (18 atoms, 48 k-points, with a search for the band edges over many further k-points): 12 s on 16 vCPUs (Intel Xeon).", "Together these used 26 vCPU-minutes."]}}